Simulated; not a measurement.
{"formula": "Ba3Ca4", "space_group": "I4/mmm", "property": "relaxed structure and formation energy", "method": {"name": "r²SCAN", "program": "dft", "known_error": "On alloys and other crystals with few anions or none in our tests, it missed measured formation enthalpies by 0.05 eV per atom and volumes by 1.5% on average. Its competing phases and elements may have used one too. Put on one zero, their energies agreed within 0.13 meV per atom in nine of ten, but about one magnetic run in fifty ended in another state."}, "notes": ["A learned potential took the relaxation's first steps, and DFT finished it. No distortion of lower symmetry was looked for, except any that an order of spins or orbitals brings, so the crystal may be unstable against one.", "The hull is built from a list of measured and predicted phases of these elements, in the same method. Most of those were relaxed by a learned potential and then loosely by DFT, which in a few left the potential's cell as it was.", "The states at the Fermi level are averaged over about 0.1 eV.", "A label such as Ba1 counts that element's sites, in the structure's order.", "The formation energy is relative to bcc Ba and fcc Ca."], "caution": "Some of these results are doubtful; see the notes after them.", "values": {"formation_energy_eV_per_atom": 0.022, "energy_above_hull_meV_per_atom": 22, "cohesive_energy_eV_per_atom": 2.04, "band_gap_eV": 0.0, "states_at_fermi_level_per_eV_per_atom": 0.72, "unenhanced_sommerfeld_coefficient_mJ_per_K2_per_mol_of_atoms": 1.7, "density_g_per_cm3": 2.56, "volume_Å3_per_atom": 53.11, "magnetic_order": "ferromagnetic", "kind_of_order_is_decided_in_this_method": false, "net_moment_μB_per_formula_unit": 0.19, "dimensions_of_bonding": 3, "is_polar": false, "nearest_neighbours_Å": {"Ca–Ca": 3.81, "Ba–Ca": 4.17}, "neighbours": {"Ba1": "10 Ca (8 at 4.17 and 2 at 4.61 Å) and 4 Ba at 4.59 Å", "Ba2": "5 Ca (4 at 4.17 and 1 at 4.61 Å) and 8 Ba (4 at 4.55 and 4 at 4.59 Å)", "Ca1": "4 Ca at 3.81 Å and 5 Ba (4 at 4.17 and 1 at 4.61 Å) [4 more Ca at 4.59 Å]", "Ca2": "4 Ca at 3.81 Å and 5 Ba (4 at 4.17 and 1 at 4.61 Å) [4 more Ca at 4.59 Å]"}, "lowest_mixture_of_other_formulas": [{"formula": "Ca", "share_of_atoms": 0.571}, {"formula": "Ba", "share_of_atoms": 0.429}], "energy_above_that_mixture_meV_per_atom": 22}, "structure": {"cell": {"a": 4.591, "c": 35.277}, "sites": [["Ba", "2a", 0, 0, 0], ["Ba", "4e", 0, 0, 0.2951], ["Ca", "4e", 0, 0, 0.1308], ["Ca", "4e", 0, 0, 0.4258]], "relaxed_in": "r²SCAN", "before_relaxation": {"source": "a calculated one from the Alexandria database", "space_group": "I4/mmm", "cell": {"a": 4.715, "c": 31.947}, "sites": [["Ba", "2a", 0, 0, 0], ["Ba", "4e", 0, 0, 0.2938], ["Ca", "4e", 0, 0, 0.133], ["Ca", "4e", 0, 0, 0.4263]]}}, "notes_on_the_results": {"notes": ["Another structure of this formula, one from Alexandria in space group I4/mmm too, with much the same sites, lies 20 meV per atom above the crystal.", "The magnetic order is undecided, since no order with opposed spins was tried. DFT often gives a metal weak moments that the real one lacks, so this one's may not be real."]}, "run_times": {"relaxation_and_ground_state": ["The learned potential PET-MAD, first guess at the structure, which DFT may not use (7 atoms): 13 s on 4 vCPUs (Intel Xeon).", "r²SCAN single point, 4 runs (7 atoms): from 13 s (81 k-points, light settings) to 99 s (81 k-points, spin-polarised, light settings) on 4 vCPUs, summing to 2.5 min.", "r²SCAN relaxation, 3 runs (7 atoms): from 52 s (256 k-points, 9 steps) to 4.0 min (256 k-points, spin-polarised, 5 steps) on 4 vCPUs, summing to 6.0 min.", "r²SCAN single point with band energies (7 atoms, 256 k-points, bands at 91 k-points, spin-polarised): 64 s on 4 vCPUs (AMD EPYC 9R45).", "Together these used 40 vCPU-minutes."]}}